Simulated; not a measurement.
{"formula": "Mg2RuZn6", "space_group": "C2/m", "property": "optical response and colour of a metal", "method": {"name": "r²SCAN", "program": "dft", "known_error": "In our tests on 21 metals, its reflectance near 633 nm missed the measured one by 4 percentage points in the median, but by 19 to 28 in copper, TiN and AuAl₂, and in an earlier test by 38 in VN."}, "notes": ["The spectrum is that of independent particles, without local fields or spin–orbit coupling. The free electrons' damping isn't calculated, but taken as 0.1 eV. The transitions between bands are smeared by 0.1 eV, and their lifetimes, which would smooth peaks and dips, are left out.", "A reflectance is a flat surface's at normal incidence, and the colour is that of its mirror reflection in daylight. They and ε are means over polarisations. The film is free-standing and has that mean ε, and the sunlight is AM1.5G. The sphere is far smaller than the wavelength, and a value for a range is a mean over photon energy. The dip is the lowest clear local minimum from 390 to 750 nm, and its place is only rough.", "The lowest plasmon is taken as the first energy at which ε₁ rises through zero with an ε₂ under 2, or under 5 if that zero is sharp. The strongest peak of energy loss can lie far higher. Over 8 eV ε₁ often grazes zero, so the plasmon can be many eV wide, and another zero could have counted. Its energy hasn't been tested against measurement."], "structure": {"cell": {"a": 8.879, "b": 5.122, "c": 6.577, "beta": 103.69}, "sites": [["Mg", "4i", 0.3462, 0, 0.0723], ["Ru", "2a", 0, 0, 0], ["Zn", "4i", 0.1119, 0, 0.6804], ["Zn", "8j", 0.1423, 0.2489, 0.3245]], "relaxed_in": "r²SCAN", "starting_structure": "a calculated one from the Alexandria database"}, "values": {"unscreened_plasma_energy_of_free_electrons_eV": 3.79, "least_unscreened_plasma_energy_over_polarisations_eV": 3.24, "polarisation_of_plasmon_and_onset": "in the direction in which the crystal conducts best", "lowest_plasmon_eV": 13.13, "interband_onset_eV": null, "reflectance_percent": {"450 nm": 63, "550 nm": 59, "633 nm": 62, "650 nm": 62}, "permittivity_at_633_nm": {"ε1": -4.8, "ε2": 26}, "dip_in_reflectance": {"wavelength_nm": 540, "reflectance_percent": 59}, "interband_ε2": {"0.5 eV": 91, "0.75 eV": 55, "1 eV": 44, "1.25 eV": 36, "1.5 eV": 31, "2 eV": 25, "3 eV": 16, "5 eV": 5.9}, "plasmonic_quality_−ε1/ε2_at_633_nm": 0.19, "colour_CIELAB": {"L*": 82, "a*": 2, "b*": -2, "C*": 3}, "sunlight_absorbed_by_an_opaque_piece_percent": 36, "daylight_through_a_10_nm_film_percent": 19, "width_of_hyperbolic_range_eV": 0.0, "absorption_of_a_small_sphere_in_water_um2_per_um3": {"400 to 700 nm": 13, "700 to 1350 nm": 4.1}, "mean_interband_ε2_from_800_to_2500_nm": 47}, "ground_state": {"method": "r²SCAN", "program": "dft", "energy_above_hull_meV_per_atom": 84, "magnetic_order": "none"}, "notes_on_the_results": {"notes": ["The free electrons' plasma energy is 3.79 eV (4.6 at 13° from c, 3.3 at 27° from a and 3.2 along b). The plasmon is given for light polarised in the direction in which the crystal conducts best. With the transitions between bands, the lowest plasmon lies at 13.13 eV, where that polarisation's ε₁ rises through zero and ε₂, with the free electrons' part, is 0.76.", "For light polarised in the direction in which the crystal conducts best, the ε₂ of the transitions between bands is already over 1 at 0.3 eV, the lowest energy that is looked at, so no onset is given. A clear window, in which it stays under 1 just above the plasmon, is looked for only where the plasmon lies under 5 eV.", "At 633 nm, by axis, ε is −9.3 + 23i at 14° from c, −5.8 + 24i along b and 0.63 + 30i at 27° from a. Depending on the polarisation, the reflectance runs from 61 to 63%, a contrast of 2 points.", "The absorption of a small sphere of it in water has no strong, clear peak between 0.5 and 5 eV, but rises to 88 μm² per μm³ by 5 eV. The sphere's plasmon needs ε₁ near −3.5 and a small ε₂.", "From 1.07 eV to 1.98 eV, ε₁ is negative for one polarisation and positive for another. But to count as hyperbolic it has to be larger in size than ε₂ in both, and no such range is 0.05 eV wide. Within that stretch it comes nearest at 1.36 eV, where ε is −18 + 31i along c and 4.8 + 31i perpendicular to the bc plane."]}, "run_times": {"this_property": ["r²SCAN single point with independent-particle optics (9 atoms, 450 k-points, 104 bands, k·p interpolation between the k-points): 2.4 min on 4 vCPUs (AMD EPYC)."]}}